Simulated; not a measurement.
{"formula": "NaRu2O4", "space_group": "Pnma", "property": "orbital make-up of the electronic states", "method": {"name": "r²SCAN, with Löwdin's projections of the states", "program": "our DFT code", "known_error": "In our tests on 61 crystals, our DFT code and VASP agreed within 0.05 eV on a centre and 1 point on a share nine times in ten, but another choice of orbitals often changes a share by 10 to 60% of itself, and typically moves a centre by 0.1 eV, or by 0.3 for an early metal's d and 0.7 for a metal's p."}, "notes": ["Our DFT code projects the states on free atoms' orbitals, made orthogonal by Löwdin's method, and our own script averages over energy, so counts and shares are approximate.", "A shell's centre is the mean energy of the middle 80% of its filled states, over all its element's atoms, and its marks are the means around their 10% and 90% points. Its count includes its share of the bonds, so a formally empty shell has one too.", "What a shell has below the lowest energy that is counted, as in the 2s bands of N, O and F, is left out, so its count can be short.", "Energies are from the Fermi level, and states are counted down to −12 eV. A shell may have gaps between its marks, so its centre is a mean and needn't be a level. Weight in a distant band can pull a mark far out, and the centre too.", "Densities of states are of both spins, and are converged to about 5%, except beside narrow peaks and in dips. Those at the Fermi level are averaged over about 0.1 eV, so beside a steep edge they take in its tail.", "The rest of the states lies in shells that aren't named, such as most elements' outer s, or in no orbital, as between the atoms. Most metals' empty p shells aren't projected on, so their neighbours' counts and shares take in part of that weight.", "The remaining notes are on the crystal's structure and ground state.", "Without a U, r²SCAN can turn an insulating oxide or halide with moments into a metal.", "r²SCAN can give a metal moments that are too large, or that the real one lacks, and can choose the wrong order."], "caution": "The crystal's structure or ground state is in some doubt; see the notes after the results.", "values": {"filled_shells": {"Ru 4d": {"electrons_per_atom": 6.1, "centre_eV": -3.33, "lower_mark_eV": -7.4, "upper_mark_eV": -0.6}, "O 2p": {"electrons_per_atom": 4.9, "centre_eV": -5.31, "lower_mark_eV": -7.5, "upper_mark_eV": -2.4}}, "states_at_the_fermi_level_per_eV_per_atom": 0.28, "mean_states_per_eV_per_atom_in_ranges_from_the_fermi_level": {"−1.5 to 0 eV": 0.61, "−0.3 to 0 eV": 0.32, "0 to 0.3 eV": 0.32, "0 to 1.5 eV": 0.29}, "shares_at_the_fermi_level_percent": {"Ru 4d": 71, "O 2p": 26, "the rest": 2}, "states_at_the_fermi_level_per_eV_per_atom_of_its_element": {"Ru 4d": 0.69, "O 2p": 0.13}}, "structure": {"cell": {"a": 9.261, "b": 2.933, "c": 10.944}, "sites": [["Na", "4c", 0.2406, 0.25, 0.1538], ["Ru", "4c", 0.0602, 0.25, 0.3835], ["Ru", "4c", 0.0855, 0.25, 0.8949], ["O", "4c", 0.0832, 0.25, 0.5676], ["O", "4c", 0.2942, 0.25, 0.843], ["O", "4c", 0.3879, 0.25, 0.5232], ["O", "4c", 0.476, 0.25, 0.2814]], "relaxed_in": "r²SCAN", "starting_structure": "a calculated one from the Materials Project"}, "ground_state": {"method": "r²SCAN", "program": "our DFT code", "energy_above_hull_meV_per_atom": 6, "magnetic_order": "antiferromagnetic"}, "notes_on_the_results": {"notes": ["Within 1.5 eV of the Fermi level the density of states, per eV and atom and averaged over about 0.1 eV, is highest (0.91) at −1.00 eV. It stays above half of that from −1.73 to −0.28 eV, which reaches beyond those 1.5 eV. Within 1.5 eV of the Fermi level it is lowest (0.007) at +1.25 eV.", "The remaining notes are on the crystal's structure and ground state.", "Learned potentials relaxed some other structures of this formula and put them higher, and DFT didn't calculate them, so one may still be lower.", "The ground state leaves out spin–orbit coupling, which is strong on Ru, and can change or remove the moments, and with them the order and any gap."]}, "run_times": {"this_property": ["Our DFT code, r²SCAN single point with density of states (28 atoms, 192 k-points, 924-point k-mesh for the density of states, spin-polarised): 5.3 min on 16 vCPUs (AMD EPYC)."]}}